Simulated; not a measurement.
{"formula": "CsSmCdSe3", "space_group": "Cmcm", "property": "the gap's shift by zero-point motion and by warming, and its slope", "method": {"name": "the gap with temperature, starting from the crystal as relaxed in r²SCAN+rVV10", "program": "VASP 6.6.1; our DFT code; the learned potential PET-OMat", "settings": {"functional": "r2SCAN"}, "run_in": "r²SCAN", "in_general": "Second-order perturbation theory (Allen, Heine and Cardona, non-adiabatic) shifts the ground state's band edges by PBEsol's or r²SCAN's harmonic phonons, corrected for long polar waves. Thermal expansion comes from a learned potential, which relaxes the crystal itself, and its effect from the ground state's method. Anharmonicity, spin–orbit coupling and excitons are omitted. PBE's zero-point shifts mostly lie within 25% of measured ones (Miglio and others, 2020), and slopes are usually too gentle. A run that names no functional takes r²SCAN where the tool allows that for the crystal, and otherwise PBEsol. In our tests on 15 crystals, r²SCAN's zero-point shifts were 40% over measured ones at the median. PBEsol's shifts are ABINIT's or Quantum ESPRESSO 7.5's, with our own pseudopotentials. r²SCAN's are VASP's, from displaced supercells. Our scripts join the sums and work out α, the expansion, supercells' force constants and, outside ABINIT, the longest waves.", "caveats": ["Its expansion is a learned potential's. Such potentials' expansions are typically 10 to 20% off measurement, and they often err on which axis expands more.", "Our PAW files hold the 4f electrons of Sm in the core, as those of a trivalent ion, so its 4f moments and levels are left out unless a method treats that shell by name."]}, "values": {"zero-point_shift_of_the_gap_with_r²SCAN's_phonons_in_meV": null, "shift_of_the_gap_at_300_K_from_the_static_crystal's_with_r²SCAN's_phonons_in_meV": null, "change_of_the_gap_with_temperature_near_300_K_with_r²SCAN's_phonons_in_meV/K": null, "change_of_the_gap_with_temperature_near_300_K_at_a_fixed_lattice_with_r²SCAN's_phonons_in_meV/K": -0.519, "zero-point_shift_of_the_gap_at_a_fixed_lattice_with_r²SCAN's_phonons_in_meV": -119, "shift_of_the_gap_at_300_K_at_a_fixed_lattice_with_r²SCAN's_phonons_in_meV": -232, "band_gap_at_300_K_with_r²SCAN's_phonons_in_eV": null, "Fröhlich_coupling_α_of_the_more_strongly_coupled_carrier_with_r²SCAN's_phonons": 2.5}, "structure": {"cell": {"a": 4.306, "b": 15.795, "c": 11.225}, "sites": [["Cs", "4c", 0, 0.2572, 0.25], ["Sm", "4a", 0, 0, 0], ["Cd", "4c", 0, 0.5419, 0.25], ["Se", "4c", 0, 0.9399, 0.25], ["Se", "8f", 0, 0.3771, 0.5483]], "relaxed_in": "r²SCAN+rVV10", "starting_structure": "a measured one from the Crystallography Open Database"}, "notes_on_the_results": {"notes": ["The gap with temperature, by the non-adiabatic theory of Allen, Heine and Cardona in VASP, with r²SCAN's electrons and harmonic phonons in the ground state's own cell. Between the ground state's band edges this calculation has a gap of 2.60 eV.", "At a fixed lattice, zero-point motion moves the valence edge (at Γ) by +60 meV and the conduction edge (at the zone-boundary point k = (0, 1, 0)) by −59, and so the gap by −119. At 300 K these are +118, −114 and −232 meV.", "For comparison, the long-range field of polar phonons alone would bind a hole by 50 meV (α = 2.5, with ⟨√m⟩² = 0.82 electron masses), and an electron by 48 meV (α = 2.4, with ⟨√m⟩² = 0.75 electron masses). That is Fröhlich's αħω, with ε∞ = 5.2, ε₀ = 11.5 and a mean polar phonon of 20 meV. The Born charges and ε∞ are by perturbation theory in our DFT code, with r²SCAN.", "The phonons' mean energy is 14 meV. The atoms' root mean square displacements along one axis at 0 and 300 K are, in pm: Se 4.5 and 11.3; Cd 4.4 and 12.4; Cs 5.1 and 16.1; Sm 3.8 and 10.9.", "The thermal expansion is by the quasi-harmonic approximation to first order, in the learned potential PET-OMat, on a structure that the potential relaxed and DFT didn't. Put on the ground state's own cell, it changes the volume by +0.44% at 0 K and +2.66% at 300 K, by which temperature it has changed a by +0.47%, b by +1.57% and c by +0.59%. In r²SCAN+rVV10 that moves the gap by +9 and +42 meV, with a slope of +0.119 meV/K near 300 K. Such potentials' expansions are typically 10 to 20% off measurement, and they often err on which axis expands more. No other learned potential that this tool uses knows all its elements, to check that by.", "At a fixed lattice, the gap changes by −0.519 meV/K near 300 K. With the expansion's +9 and +42 meV, its shifts at 0 and 300 K would be −110 and −190 meV, with a slope of −0.399 meV/K, but those totals count as no value.", "The phonons were calculated in one supercell, of 72 atoms and with one wave vector for its electrons, and interpolated to a mesh of 18×18×8, with a correction for longer polar waves. Halving that mesh moves the shifts at 0 and 300 K by 23 and 22 meV, and the slope by 0.01 meV/K. Another valley lies close to the conduction edge, and may shift differently. The sum's broadening, of 20 meV, makes the polar phonons' part of the slope a tenth or two too steep. The conduction edge's shift was taken 0.04 Å⁻¹ from it, at the nearest point that the sums' meshes hold, which makes it less sure."]}, "run_times": {"this_calculation": ["Our DFT code, r²SCAN single point (12 atoms, 40 k-points): 18 s on 4 vCPUs (Intel Xeon).", "Our DFT code, r²SCAN DFPT permittivity and Born charges with their ground state (12 atoms, 40 k-points, 80-point k-mesh for the field's response in a reduced basis): 2.4 min on 16 vCPUs (AMD EPYC).", "The learned potential PET-OMat, relaxation, and quasi-harmonic phonons in supercells (12-atom unit cell): 74 s on 4 vCPUs (Intel Xeon).", "Our DFT code, r²SCAN+rVV10 single point, 4 runs (12 atoms, 120 k-points): 13 to 31 s each on 4 vCPUs, summing to 72 s.", "Our DFT code, r²SCAN+rVV10 single point with band energies, 4 runs (12 atoms, 24 k-points, bands at 54 k-points): 6 to 8 s each on 16 vCPUs (AMD EPYC), summing to 29 s.", "Our DFT code, r²SCAN+rVV10 single point with band energies, 2 runs (12 atoms, 24 k-points, bands at 4 k-points): 6 to 7 s each on 4 vCPUs (AMD EPYC)."]}}